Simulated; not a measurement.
{"material": "amorphous SiO₂/largely crystalline HfO₂ with an oxide layer of 75% Gd and 25% Th", "family": "dipole layers between amorphous silica and largely crystalline hafnia", "design": {"dopant": "Gd", "codopant": "Th", "share": 25}, "added_cations_1e14_per_cm2": {"Gd": 5.44, "Th": 1.81}, "method": "Learned potentials made this structure. NEP89 quenched the two films, and PET-MAD relaxed them, and then, with every mass set to 25 u, melted the middle of the stack at 5000 K, held it at 3200 K for 4.5 ps, cooled it to 1400 K in 9 ps and then to 100 K, and relaxed it. r²SCAN in VASP at 420 eV (PAW, Γ point, dipole correction) then relaxed it for up to 12 steps, towards 0.12 eV/Å. Atoms tagged 0 stayed where the potentials put them, and those tagged 2 moved as one body. A threshold shift is the vacuum step of a blank, which is the same stack with a layer of HfO₂, less this stack's. The learned potential is poor for open 4f shells, so it melted Y in place of Gd, and only the DFT relaxation tells the two apart. There Gd is trivalent, with its 4f electrons held in the core, so their levels are left out of the gap. Our DFT code has no PAW file of Eu, Gd or Yb with 4f in the core, so VASP calculated these cells. The undoped ones are our DFT code's.", "check_against_measurements": "This method missed its check: for six elements, differences between mean shifts were 0.32 V off, where 0.25 was allowed and predicting no change gives 0.44. That supports a large change's direction, and not its size. The other quantities are unchecked. Measured with Gd alone, in other stacks: about −0.35 V from a cap of unknown dose, though +0.11 V without the gate's silicon overlayer (Caraveo-Frescas et al., Applied Physics Letters, 2012). No measured shift was compared for Th.", "limits": "There is no silicon channel, gate metal or fixed charge, and the layer was put at the interface by hand. The potentials have no explicit long-range electrostatics. PET-MAD's energies favour large dipoles more than r²SCAN's do, so it probably exaggerates differences between layers. The slab's free faces can set its gap. The melt's height is fixed by an assumed volume for each oxide, which the added thickness mostly repeats.", "note": "This is one small glass. Its step scatters from glass to glass by 0.6 to 1.2 V, depending on the layer, so only the mean of many is a prediction. A state's shares are of its weight inside VASP's PAW spheres, and another division would give other shares.", "zero_of_the_shifts": "The blank only adds HfO₂ to HfO₂, which should shift nothing, yet its vacuum step lies 0.26 ± 0.05 V from that of the stack with no layer, for an unknown cause. So the zero of these shifts is unsure by about that much, and those from the blank were mostly more negative than the measured ones.", "threshold_shift_of_all_cells_V": {"mean": -0.355, "standard_error": 0.073, "cells": 128, "mean_from_the_stack_with_no_layer": -0.09}, "r2SCAN": {"vacuum_step_hafnia_less_silica_eV": -1.152, "slab_gap_eV": 3.912, "highest_filled_state_shares": {"O": 0.94, "Si": 0.0, "Hf": 0.0, "Gd": 0.01, "Th": 0.04}, "lowest_empty_state_shares": {"O": 0.18, "Si": 0.0, "Hf": 0.68, "Gd": 0.09, "Th": 0.05}, "threshold_shift_V": -0.67, "largest_force_left_eV_per_angstrom": 0.074, "dopants": {"Gd": {"effective_coordination_number": 5.33, "oxygen_bond_angstrom": 2.305, "share_of_its_oxygens_on_Si": 0.48, "share_of_its_oxygens_on_Hf": 0.44}, "Th": {"effective_coordination_number": 4.96, "oxygen_bond_angstrom": 2.292, "share_of_its_oxygens_on_Si": 0.4, "share_of_its_oxygens_on_Hf": 0.3}}, "Si_O_Si_bridges": 41, "oxygens_on_one_Si": 14, "O_O_bonds": 0}, "structure_from_the_learned_potentials": {"cell_angstrom": [10.5, 10.5, 29.0], "elements": "O O Si O O O O O O Si Si Si Si O O Si O Si O O O Si Si O O Si O O Si O O O O Si O Si Si O O Si O O O O O O O O Si O O O Si O O O O Si Si Si Si O Si Si O O O O O Si O O Hf O O Hf O Hf Hf O O O Hf Hf O O Hf O Hf O Hf O O O Hf O Hf O O O O O Hf O O O O O O O O O O O O O O O O Hf O O Hf Hf O O O Hf O O Hf Hf O O O Hf O O Hf Hf O Hf Hf Hf Gd O Th O O O Gd O O Gd O O Gd O O Th Gd O O Gd O", "tags": "110010010100100011101110111010101001111001101001011001010110000100111010212121212121211122222212111112212222111211112111111211222211222212212122111111111111111111111", "positions_angstrom": [[8.344, 0.594, 11.454], [4.295, 8.573, 9.677], [0.344, 5.976, 5.994], [9.718, 9.804, 5.182], [10.232, 5.676, 11.093], [4.152, 6.838, 7.681], [7.251, 0.693, 5.067], [10.034, 7.327, 15.072], [0.529, 8.757, 7.301], [9.147, 9.598, 11.318], [0.458, 9.596, 8.673], [3.5, 6.407, 6.254], [6.915, 7.626, 12.691], [6.832, 5.11, 6.544], [0.654, 3.058, 7.725], [5.507, 4.121, 6.412], [6.987, 10.42, 9.513], [0.769, 10.14, 13.644], [7.517, 6.68, 13.897], [6.113, 8.684, 7.686], [0.149, 3.357, 10.006], [5.258, 3.203, 9.519], [9.311, 8.712, 15.416], [4.323, 5.068, 5.797], [4.006, 5.692, 12.539], [1.72, 2.654, 13.432], [6.301, 4.357, 12.946], [5.189, 3.599, 7.92], [0.025, 2.131, 8.904], [5.562, 2.706, 5.54], [8.073, 8.558, 11.928], [8.28, 10.356, 7.27], [4.076, 2.175, 9.988], [6.818, 10.139, 7.953], [4.544, 0.043, 5.15], [9.443, 4.56, 10.227], [5.437, 5.239, 11.9], [8.442, 3.727, 11.175], [9.714, 9.393, 9.804], [5.759, 1.071, 5.704], [3.595, 9.379, 7.301], [5.736, 8.634, 13.221], [6.634, 2.43, 9.884], [9.48, 6.137, 6.924], [5.153, 4.53, 10.44], [8.721, 3.647, 7.274], [3.735, 7.748, 5.292], [1.717, 9.03, 9.485], [0.486, 8.895, 5.667], [8.446, 5.261, 9.06], [7.986, 9.425, 14.817], [1.92, 6.02, 6.472], [4.563, 8.34, 8.105], [8.991, 1.684, 9.154], [1.916, 9.595, 5.222], [6.322, 6.6, 11.578], [0.292, 7.362, 5.097], [2.946, 8.982, 10.512], [3.852, 1.402, 11.428], [8.717, 0.44, 5.798], [3.476, 9.358, 5.672], [0.119, 4.393, 5.515], [10.071, 3.192, 6.509], [7.724, 1.283, 10.048], [9.642, 1.796, 5.797], [0.574, 0.648, 8.297], [3.135, 10.464, 11.142], [0.751, 3.874, 13.064], [5.181, 1.193, 12.282], [8.234, 5.179, 7.411], [10.396, 9.647, 12.383], [5.866, 0.78, 7.3], [6.578, 5.976, 22.407], [10.049, 4.259, 18.559], [4.829, 7.09, 22.116], [9.12, 7.472, 18.72], [6.576, 4.603, 23.879], [4.758, 5.371, 19.551], [1.33, 3.312, 23.507], [7.931, 5.871, 18.18], [3.08, 4.604, 23.878], [8.037, 0.452, 17.751], [8.329, 8.563, 23.503], [3.197, 1.972, 18.981], [1.331, 9.818, 21.92], [10.0, 9.066, 19.521], [8.364, 4.561, 19.759], [10.159, 0.906, 20.263], [3.078, 5.976, 22.404], [3.078, 9.853, 23.879], [10.079, 0.73, 22.403], [10.079, 4.606, 23.88], [3.079, 2.162, 23.933], [6.579, 7.412, 23.932], [1.407, 9.781, 19.721], [1.33, 4.567, 21.923], [1.209, 5.323, 18.968], [1.904, 6.345, 14.021], [1.384, 0.728, 18.313], [5.066, 9.77, 18.018], [1.675, 3.208, 19.221], [8.327, 4.568, 21.924], [8.329, 3.312, 23.506], [4.663, 5.858, 17.512], [10.079, 2.164, 23.931], [3.078, 7.412, 23.929], [4.829, 1.841, 22.116], [10.079, 7.415, 23.931], [10.18, 2.065, 16.728], [8.07, 2.19, 14.039], [4.893, 7.486, 19.438], [8.327, 9.817, 21.919], [2.519, 8.56, 18.741], [9.882, 6.072, 20.197], [6.284, 0.758, 15.608], [5.748, 7.992, 16.266], [8.328, 7.092, 22.115], [7.363, 8.742, 19.37], [6.606, 5.466, 20.317], [5.455, 9.318, 19.914], [2.746, 2.347, 12.215], [6.505, 0.555, 20.316], [1.266, 6.584, 15.867], [6.578, 0.727, 22.406], [2.466, 2.842, 14.869], [2.878, 5.748, 20.142], [10.078, 9.856, 23.872], [1.33, 8.563, 23.503], [4.828, 9.814, 21.922], [1.33, 1.844, 22.116], [8.342, 0.073, 19.686], [10.367, 2.291, 18.672], [4.83, 4.565, 21.921], [6.58, 2.162, 23.932], [6.579, 9.854, 23.878], [4.829, 8.56, 23.505], [2.016, 5.083, 17.076], [8.328, 1.843, 22.115], [3.078, 0.727, 22.407], [6.799, 9.73, 16.672], [1.328, 7.092, 22.114], [4.112, 7.887, 17.546], [10.078, 5.978, 22.407], [4.83, 3.311, 23.505], [1.517, 1.126, 16.057], [6.066, 3.877, 16.178], [6.967, 5.912, 16.067], [8.646, 8.417, 16.917], [2.252, 9.641, 13.9], [0.01, 9.855, 15.137], [7.854, 2.406, 16.161], [3.187, 0.418, 20.269], [2.816, 7.804, 16.0], [1.747, 5.617, 12.017], [4.465, 3.505, 18.835], [0.801, 1.287, 13.74], [3.922, 3.825, 16.438], [8.373, 2.608, 19.299], [3.387, 1.796, 17.061], [8.551, 4.261, 13.255], [3.581, 7.884, 13.621], [2.624, 7.862, 11.633], [0.33, 6.862, 17.823], [6.788, 0.447, 13.445], [8.58, 4.483, 15.528]]}, "structure_after_r2SCAN": {"cell_angstrom": [10.5, 10.5, 29.0], "elements": "O O Si O O O O O O Si Si Si Si O O Si O Si O O O Si Si O O Si O O Si O O O O Si O Si Si O O Si O O O O O O O O Si O O O Si O O O O Si Si Si Si O Si Si O O O O O Si O O Hf O O Hf O Hf Hf O O O Hf Hf O O Hf O Hf O Hf O O O Hf O Hf O O O O O Hf O O O O O O O O O O O O O O O O Hf O O Hf Hf O O O Hf O O Hf Hf O O O Hf O O Hf Hf O Hf Hf Hf Gd O Th O O O Gd O O Gd O O Gd O O Th Gd O O Gd O", "tags": "110010010100100011101110111010101001111001101001011001010110000100111010212121212121211122222212111112212222111211112111111211222211222212212122111111111111111111111", "positions_angstrom": [[8.351, 0.656, 11.414], [4.286, 8.602, 9.675], [0.344, 5.976, 5.994], [9.718, 9.804, 5.182], [10.232, 5.722, 11.024], [4.152, 6.838, 7.681], [7.251, 0.693, 5.067], [9.982, 7.466, 14.972], [0.529, 8.757, 7.301], [9.134, 9.654, 11.268], [0.458, 9.596, 8.673], [3.5, 6.407, 6.254], [6.876, 7.737, 12.58], [6.832, 5.11, 6.544], [0.654, 3.058, 7.725], [5.507, 4.121, 6.412], [6.986, 10.453, 9.508], [0.722, 10.276, 13.573], [7.466, 6.83, 13.82], [6.113, 8.684, 7.686], [0.151, 3.352, 10.002], [5.24, 3.245, 9.517], [9.246, 8.85, 15.304], [4.323, 5.068, 5.797], [4.043, 5.809, 12.561], [1.621, 2.772, 13.319], [6.317, 4.447, 12.92], [5.189, 3.599, 7.92], [0.027, 2.129, 8.9], [5.562, 2.706, 5.54], [8.081, 8.59, 11.834], [8.28, 10.356, 7.27], [4.026, 2.236, 9.916], [6.818, 10.139, 7.953], [4.544, 0.043, 5.15], [9.45, 4.569, 10.204], [5.441, 5.315, 11.882], [8.455, 3.733, 11.157], [9.704, 9.414, 9.766], [5.759, 1.071, 5.704], [3.595, 9.379, 7.301], [5.71, 8.772, 13.057], [6.607, 2.46, 9.896], [9.48, 6.137, 6.924], [5.116, 4.568, 10.446], [8.721, 3.647, 7.274], [3.735, 7.748, 5.292], [1.706, 9.004, 9.475], [0.486, 8.895, 5.667], [8.437, 5.262, 9.05], [7.928, 9.571, 14.704], [1.92, 6.02, 6.472], [4.563, 8.34, 8.105], [8.977, 1.71, 9.099], [1.916, 9.595, 5.222], [6.318, 6.664, 11.49], [0.292, 7.362, 5.097], [2.938, 9.046, 10.496], [3.741, 1.512, 11.36], [8.717, 0.44, 5.798], [3.476, 9.358, 5.672], [0.119, 4.393, 5.515], [10.071, 3.192, 6.509], [7.722, 1.335, 10.012], [9.642, 1.796, 5.797], [0.574, 0.648, 8.297], [3.068, 10.557, 11.059], [0.664, 4.022, 13.026], [5.031, 1.354, 12.276], [8.234, 5.179, 7.411], [10.386, 9.716, 12.324], [5.866, 0.78, 7.3], [6.553, 6.245, 22.252], [10.049, 4.496, 18.496], [4.804, 7.359, 21.961], [9.107, 7.705, 18.635], [6.552, 4.872, 23.724], [4.743, 5.604, 19.427], [1.306, 3.582, 23.352], [7.936, 6.098, 18.085], [3.055, 4.873, 23.723], [8.015, 0.604, 17.604], [8.305, 8.832, 23.348], [3.185, 2.221, 18.856], [1.307, 10.087, 21.765], [9.989, 9.335, 19.349], [8.342, 4.781, 19.624], [10.124, 1.162, 20.132], [3.053, 6.245, 22.249], [3.054, 10.122, 23.724], [10.054, 0.999, 22.248], [10.054, 4.875, 23.725], [3.055, 2.432, 23.778], [6.555, 7.682, 23.777], [1.39, 10.035, 19.602], [1.306, 4.836, 21.768], [1.196, 5.549, 18.883], [1.902, 6.452, 14.008], [1.39, 0.986, 18.228], [5.053, 9.961, 17.895], [1.674, 3.459, 19.1], [8.303, 4.837, 21.769], [8.305, 3.581, 23.351], [4.634, 6.088, 17.401], [10.054, 2.434, 23.776], [3.054, 7.681, 23.774], [4.804, 2.11, 21.961], [10.054, 7.685, 23.776], [10.208, 2.274, 16.625], [8.079, 2.348, 13.999], [4.897, 7.712, 19.315], [8.303, 10.086, 21.764], [2.523, 8.821, 18.658], [9.847, 6.321, 20.085], [6.216, 0.914, 15.519], [5.644, 8.198, 16.088], [8.304, 7.361, 21.96], [7.352, 8.968, 19.261], [6.587, 5.699, 20.183], [5.441, 9.545, 19.785], [2.599, 2.48, 12.06], [6.489, 0.778, 20.172], [1.213, 6.769, 15.815], [6.554, 0.996, 22.251], [2.423, 2.946, 14.725], [2.874, 6.015, 20.016], [10.054, 10.125, 23.717], [1.306, 8.832, 23.348], [4.804, 10.083, 21.767], [1.306, 2.113, 21.961], [8.325, 0.309, 19.537], [10.379, 2.535, 18.545], [4.805, 4.834, 21.766], [6.555, 2.432, 23.777], [6.555, 10.123, 23.723], [4.805, 8.829, 23.35], [1.987, 5.299, 17.002], [8.304, 2.113, 21.96], [3.054, 0.996, 22.252], [6.749, 9.894, 16.554], [1.304, 7.362, 21.959], [4.083, 8.093, 17.445], [10.053, 6.247, 22.252], [4.805, 3.581, 23.35], [1.536, 1.23, 15.951], [6.048, 4.074, 16.141], [6.955, 6.113, 15.996], [8.567, 8.55, 16.802], [2.223, 9.844, 13.871], [-0.049, 9.986, 15.058], [7.812, 2.586, 16.143], [3.153, 0.682, 20.153], [2.73, 8.011, 15.954], [1.778, 5.752, 11.965], [4.429, 3.75, 18.739], [0.698, 1.419, 13.613], [3.882, 4.03, 16.259], [8.35, 2.836, 19.084], [3.392, 2.01, 16.951], [8.579, 4.398, 13.207], [3.602, 8.057, 13.659], [2.619, 7.976, 11.663], [0.313, 7.095, 17.744], [6.733, 0.658, 13.362], [8.547, 4.683, 15.478]]}, "run_times": ["melt and quench of 2 cells with the learned potential PET-MAD, 64 runs (165 atoms): 2,091 to 6,829 s each on 4 vCPUs (AMD EPYC, Intel Xeon).", "r²SCAN relaxation in VASP, 128 runs (165 atoms): 1,042 to 4,880 s each on 16 vCPUs (AMD EPYC, Intel Xeon).", "HSE06 single point in VASP, 4 runs (165 atoms): 1,781 to 2,546 s each on 16 vCPUs (AMD EPYC)."]}